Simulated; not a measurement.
{"material": "Si₀.₆₂₅Ge₀.₃₇₅/Si₀.₈₇₅Ge₀.₁₂₅ on Si(110)", "family": "junctions of silicon, germanium and tin", "design": {"substrate": "Si", "face": "110", "first": "Si0.625Ge0.375", "second": "Si0.875Ge0.125"}, "junction": "Si₀.₆₂₅Ge₀.₃₇₅/Si₀.₈₇₅Ge₀.₁₂₅ on Si(110)", "substrate": "Si", "face": "110", "method": "VASP. Each layer is strained to the substrate's lattice and relaxed in r²SCAN+rVV10. Its band edges are HSE06's, plus the shift that spin–orbit coupling gives the valence edge in r²SCAN. A superlattice of the two, relaxed in r²SCAN, lines them up. An alloy's conduction edge is the centre of its lowest unfolded valley. Its valence edge comes from the centre of its cell's three top levels, split again by the standard three-band formula, with its parents' calculated splitting under this strain and the cell's own strength of spin–orbit coupling.", "check_against_measurements": {"summary": "Against 19 measured junctions on (001), the barrier for holes missed by 0.10 eV on average, which passed narrowly. Most were measured by only one laboratory each, 17 have pure silicon as one side, and only three differ in tin, by up to 10%. The four barriers for electrons all join silicon to alloys with at most 35% germanium, so those in germanium-rich or tin alloys are unchecked, as are junctions of germanium with its tin alloys, the (110) face and the gaps.", "properties": {"barrier for holes": {"bar": "met", "least_change_taken_as_resolved": "0.2 eV"}, "barrier for electrons": {"bar": "missed, with only four measured junctions against the six needed, though those were 0.05 eV off on average", "least_change_taken_as_resolved": "0.2 eV"}}}, "limits": "The atoms are at rest and the interfaces abrupt. Each layer is taken as coherent and uniform, whether or not it could be grown so. This method's gaps are mostly too small, by up to about 0.3 eV in cubic III–V compounds, 0.5 in cubic II–VI ones and 0.9 in ZnO, so it can close a narrow gap that is really open. Against the centre of the top levels in cells of 256 atoms, in r²SCAN without spin–orbit coupling, an alloy's valence edge was mostly within 0.04 eV, but up to 0.12 too low in alloys of very unlike anions, whose highest, partly localised level lay up to 0.18 above it. The small cell also mixes the valleys, so the conduction edge can lie 0.3 eV above the cell's lowest level, and is then uncertain by about 0.1.", "definition": "A barrier is the step in energy that a carrier meets in passing from the first layer into the second, as the mean of the superlattice's two interfaces. For electrons it is the second layer's conduction edge less the first's, and for holes the first layer's valence edge less the second's.", "barriers_eV": {"HSE06": {"electrons": -0.049, "holes": 0.257}, "HSE06 with spin–orbit coupling": {"electrons": -0.049, "holes": 0.27}}, "alignment_as_calculated": "of type II, with electrons in the second layer and holes in the first, whose edges lie 0.75 eV apart, though its smaller barrier is near enough to zero for the method's error to change the type", "first_layer": {"material": "Si0.625Ge0.375", "cell": "one special quasirandom structure of 32 atoms", "unstrained_a_by_Vegards_law_A": 5.514, "mean_strain_in_plane_percent": -1.49, "strain_along_growth_axis_percent": 0.53, "mean_tensile_stress_in_plane_GPa": -2.9, "mean_bond_lengths_A": {"Ge–Ge": 2.418, "Si–Ge": 2.376, "Si–Si": 2.342}, "band_gap_eV": {"HSE06": 0.831, "HSE06 with spin–orbit coupling": 0.795}, "HSE06_valleys_above_conduction_edge_eV": {"Δ": [0.16, 0.16, 0.0], "X": [0.28, 0.26, 0.04], "L": [0.94, 0.97, 0.71, 0.69], "Γ": [1.99]}, "splitting_of_top_two_valence_bands_from_its_parents_under_this_strain_eV": 0.079, "small_cells_own_highest_level_above_the_valence_edge_eV": -0.006, "structure_before_relaxing": {"cell_A": [[7.682, 0.0, 0.0], [0.0, 10.864, 0.0], [0.0, 0.0, 7.868]], "symbols": ["Si", "Si", "Si", "Si", "Ge", "Si", "Si", "Si", "Si", "Si", "Si", "Ge", "Ge", "Si", "Ge", "Ge", "Si", "Si", "Si", "Si", "Ge", "Ge", "Ge", "Si", "Si", "Si", "Ge", "Ge", "Ge", "Ge", "Si", "Si"], "positions_A": [[0.0, 0.0, 0.984], [0.0, 1.358, 2.951], [1.92, 2.716, 2.951], [1.92, 4.074, 0.984], [0.0, 0.0, 4.918], [0.0, 1.358, 6.885], [1.92, 2.716, 6.885], [1.92, 4.074, 4.918], [0.0, 5.432, 0.984], [0.0, 6.79, 2.951], [1.92, 8.148, 2.951], [1.92, 9.506, 0.984], [0.0, 5.432, 4.918], [0.0, 6.79, 6.885], [1.92, 8.148, 6.885], [1.92, 9.506, 4.918], [3.841, 0.0, 0.984], [3.841, 1.358, 2.951], [5.762, 2.716, 2.951], [5.762, 4.074, 0.984], [3.841, 0.0, 4.918], [3.841, 1.358, 6.885], [5.762, 2.716, 6.885], [5.762, 4.074, 4.918], [3.841, 5.432, 0.984], [3.841, 6.79, 2.951], [5.762, 8.148, 2.951], [5.762, 9.506, 0.984], [3.841, 5.432, 4.918], [3.841, 6.79, 6.885], [5.762, 8.148, 6.885], [5.762, 9.506, 4.918]]}, "structure_after_relaxing": {"cell_A": [[7.682, 0.0, 0.0], [0.0, 10.864, 0.0], [0.0, 0.0, 7.839]], "symbols": ["Si", "Si", "Si", "Si", "Ge", "Si", "Si", "Si", "Si", "Si", "Si", "Ge", "Ge", "Si", "Ge", "Ge", "Si", "Si", "Si", "Si", "Ge", "Ge", "Ge", "Si", "Si", "Si", "Ge", "Ge", "Ge", "Ge", "Si", "Si"], "positions_A": [[0.004, 0.058, 0.988], [-0.007, 1.384, 2.916], [1.915, 2.722, 2.929], [1.911, 4.073, 0.984], [-0.021, 0.039, 4.894], [0.024, 1.366, 6.885], [1.896, 2.749, 6.869], [1.91, 4.021, 4.896], [-0.002, 5.436, 0.987], [0.022, 6.768, 2.915], [1.916, 8.109, 2.923], [1.914, 9.526, 1.018], [0.003, 5.431, 4.892], [-0.028, 6.763, 6.884], [1.896, 8.136, 6.875], [1.913, 9.469, 4.863], [3.839, 0.032, 1.008], [3.848, 1.386, 2.915], [5.767, 2.728, 2.925], [5.768, 4.093, 1.016], [3.865, 0.01, 4.87], [3.815, 1.364, 6.885], [5.787, 2.756, 6.873], [5.769, 4.042, 4.865], [3.84, 5.409, 1.008], [3.818, 6.768, 2.914], [5.765, 8.131, 2.951], [5.77, 9.531, 0.961], [3.835, 5.402, 4.868], [3.872, 6.76, 6.884], [5.787, 8.157, 6.849], [5.771, 9.478, 4.916]]}}, "second_layer": {"material": "Si0.875Ge0.125", "cell": "one special quasirandom structure of 32 atoms", "unstrained_a_by_Vegards_law_A": 5.459, "mean_strain_in_plane_percent": -0.49, "strain_along_growth_axis_percent": 0.13, "mean_tensile_stress_in_plane_GPa": -0.9, "mean_bond_lengths_A": {"Ge–Ge": 2.418, "Si–Ge": 2.382, "Si–Si": 2.349}, "band_gap_eV": {"HSE06": 1.039, "HSE06 with spin–orbit coupling": 1.016}, "HSE06_valleys_above_conduction_edge_eV": {"Δ": [0.03, 0.04, 0.0], "X": [0.12, 0.16, 0.07], "L": [1.03, 1.03, 0.96, 0.95], "Γ": [2.12]}, "splitting_of_top_two_valence_bands_from_its_parents_under_this_strain_eV": 0.034, "small_cells_own_highest_level_above_the_valence_edge_eV": -0.003, "structure_before_relaxing": {"cell_A": [[7.682, 0.0, 0.0], [0.0, 10.864, 0.0], [0.0, 0.0, 7.743]], "symbols": ["Si", "Si", "Si", "Si", "Si", "Si", "Si", "Ge", "Si", "Si", "Si", "Si", "Si", "Ge", "Si", "Ge", "Si", "Si", "Si", "Si", "Si", "Si", "Si", "Si", "Si", "Si", "Si", "Si", "Si", "Si", "Ge", "Si"], "positions_A": [[0.0, 0.0, 0.968], [0.0, 1.358, 2.904], [1.92, 2.716, 2.904], [1.92, 4.074, 0.968], [0.0, 0.0, 4.84], [0.0, 1.358, 6.775], [1.92, 2.716, 6.775], [1.92, 4.074, 4.84], [0.0, 5.432, 0.968], [0.0, 6.79, 2.904], [1.92, 8.148, 2.904], [1.92, 9.506, 0.968], [0.0, 5.432, 4.84], [0.0, 6.79, 6.775], [1.92, 8.148, 6.775], [1.92, 9.506, 4.84], [3.841, 0.0, 0.968], [3.841, 1.358, 2.904], [5.762, 2.716, 2.904], [5.762, 4.074, 0.968], [3.841, 0.0, 4.84], [3.841, 1.358, 6.775], [5.762, 2.716, 6.775], [5.762, 4.074, 4.84], [3.841, 5.432, 0.968], [3.841, 6.79, 2.904], [5.762, 8.148, 2.904], [5.762, 9.506, 0.968], [3.841, 5.432, 4.84], [3.841, 6.79, 6.775], [5.762, 8.148, 6.775], [5.762, 9.506, 4.84]]}, "structure_after_relaxing": {"cell_A": [[7.682, 0.0, 0.0], [0.0, 10.864, 0.0], [0.0, 0.0, 7.73]], "symbols": ["Si", "Si", "Si", "Si", "Si", "Si", "Si", "Ge", "Si", "Si", "Si", "Si", "Si", "Ge", "Si", "Ge", "Si", "Si", "Si", "Si", "Si", "Si", "Si", "Si", "Si", "Si", "Si", "Si", "Si", "Si", "Ge", "Si"], "positions_A": [[0.0, 0.001, 0.97], [-0.003, 1.361, 2.892], [1.924, 2.693, 2.875], [1.924, 4.06, 0.973], [-0.019, 0.027, 4.828], [-0.007, 1.356, 6.771], [1.92, 2.698, 6.787], [1.923, 4.06, 4.824], [-0.001, 5.403, 0.994], [-0.006, 6.788, 2.892], [1.921, 8.13, 2.875], [1.925, 9.507, 0.97], [-0.02, 5.429, 4.804], [0.017, 6.766, 6.771], [1.944, 8.149, 6.787], [1.924, 9.507, 4.828], [3.842, 0.007, 0.973], [3.845, 1.361, 2.892], [5.758, 2.719, 2.895], [5.757, 4.066, 0.97], [3.861, 0.032, 4.824], [3.848, 1.357, 6.771], [5.762, 2.724, 6.768], [5.757, 4.069, 4.828], [3.841, 5.424, 0.97], [3.847, 6.788, 2.892], [5.761, 8.156, 2.895], [5.759, 9.528, 0.994], [3.86, 5.449, 4.828], [3.825, 6.769, 6.771], [5.736, 8.178, 6.767], [5.759, 9.531, 4.804]]}}, "superlattice_before_relaxing": {"cell_A": [[7.682, 0.0, 0.0], [0.0, 10.864, 0.0], [0.0, 0.0, 31.138]], "symbols": ["Si", "Si", "Si", "Si", "Ge", "Si", "Si", "Si", "Si", "Si", "Si", "Ge", "Ge", "Si", "Ge", "Ge", "Si", "Si", "Si", "Si", "Ge", "Ge", "Ge", "Si", "Si", "Si", "Ge", "Ge", "Ge", "Ge", "Si", "Si", "Si", "Si", "Si", "Si", "Ge", "Si", "Si", "Si", "Si", "Si", "Si", "Ge", "Ge", "Si", "Ge", "Ge", "Si", "Si", "Si", "Si", "Ge", "Ge", "Ge", "Si", "Si", "Si", "Ge", "Ge", "Ge", "Ge", "Si", "Si", "Si", "Si", "Si", "Si", "Si", "Si", "Si", "Ge", "Si", "Si", "Si", "Si", "Si", "Ge", "Si", "Ge", "Si", "Si", "Si", "Si", "Si", "Si", "Si", "Si", "Si", "Si", "Si", "Si", "Si", "Si", "Ge", "Si", "Si", "Si", "Si", "Si", "Si", "Si", "Si", "Ge", "Si", "Si", "Si", "Si", "Si", "Ge", "Si", "Ge", "Si", "Si", "Si", "Si", "Si", "Si", "Si", "Si", "Si", "Si", "Si", "Si", "Si", "Si", "Ge", "Si"], "positions_A": [[0.004, 0.058, 0.988], [7.675, 1.384, 2.916], [1.915, 2.722, 2.929], [1.911, 4.073, 0.984], [7.661, 0.039, 4.894], [0.024, 1.366, 6.885], [1.896, 2.749, 6.869], [1.91, 4.021, 4.896], [7.68, 5.436, 0.987], [0.022, 6.768, 2.915], [1.916, 8.109, 2.923], [1.914, 9.526, 1.018], [0.003, 5.431, 4.892], [7.654, 6.763, 6.884], [1.896, 8.136, 6.875], [1.913, 9.469, 4.863], [3.839, 0.032, 1.008], [3.848, 1.386, 2.915], [5.767, 2.728, 2.925], [5.768, 4.093, 1.016], [3.865, 0.01, 4.87], [3.815, 1.364, 6.885], [5.787, 2.756, 6.873], [5.769, 4.042, 4.865], [3.84, 5.409, 1.008], [3.818, 6.768, 2.914], [5.765, 8.131, 2.951], [5.77, 9.531, 0.961], [3.835, 5.402, 4.868], [3.872, 6.76, 6.884], [5.787, 8.157, 6.849], [5.771, 9.478, 4.916], [0.004, 0.058, 8.827], [7.675, 1.384, 10.755], [1.915, 2.722, 10.768], [1.911, 4.073, 8.823], [7.661, 0.039, 12.733], [0.024, 1.366, 14.724], [1.896, 2.749, 14.708], [1.91, 4.021, 12.735], [7.68, 5.436, 8.826], [0.022, 6.768, 10.754], [1.916, 8.109, 10.762], [1.914, 9.526, 8.857], [0.003, 5.431, 12.731], [7.654, 6.763, 14.723], [1.896, 8.136, 14.714], [1.913, 9.469, 12.702], [3.839, 0.032, 8.847], [3.848, 1.386, 10.754], [5.767, 2.728, 10.764], [5.768, 4.093, 8.855], [3.865, 0.01, 12.709], [3.815, 1.364, 14.724], [5.787, 2.756, 14.712], [5.769, 4.042, 12.704], [3.84, 5.409, 8.847], [3.818, 6.768, 10.753], [5.765, 8.131, 10.79], [5.77, 9.531, 8.8], [3.835, 5.402, 12.707], [3.872, 6.76, 14.723], [5.787, 8.157, 14.688], [5.771, 9.478, 12.755], [0.0, 0.001, 16.648], [7.679, 1.361, 18.57], [1.924, 2.693, 18.553], [1.924, 4.06, 16.651], [7.663, 0.027, 20.506], [7.675, 1.356, 22.449], [1.92, 2.698, 22.465], [1.923, 4.06, 20.502], [7.681, 5.403, 16.672], [7.676, 6.788, 18.57], [1.921, 8.13, 18.554], [1.925, 9.507, 16.649], [7.662, 5.429, 20.482], [0.017, 6.766, 22.449], [1.944, 8.149, 22.466], [1.924, 9.507, 20.506], [3.842, 0.007, 16.651], [3.845, 1.361, 18.57], [5.758, 2.719, 18.573], [5.757, 4.066, 16.648], [3.861, 0.032, 20.503], [3.848, 1.357, 22.449], [5.762, 2.724, 22.446], [5.757, 4.069, 20.506], [3.841, 5.424, 16.649], [3.847, 6.788, 18.57], [5.761, 8.156, 18.573], [5.759, 9.528, 16.672], [3.86, 5.449, 20.506], [3.825, 6.769, 22.449], [5.736, 8.178, 22.445], [5.759, 9.531, 20.482], [0.0, 0.001, 24.378], [7.679, 1.361, 26.3], [1.924, 2.693, 26.283], [1.924, 4.06, 24.381], [7.663, 0.027, 28.236], [7.675, 1.356, 30.179], [1.92, 2.698, 30.195], [1.923, 4.06, 28.232], [7.681, 5.403, 24.403], [7.676, 6.788, 26.3], [1.921, 8.13, 26.284], [1.925, 9.507, 24.379], [7.662, 5.429, 28.212], [0.017, 6.766, 30.179], [1.944, 8.149, 30.196], [1.924, 9.507, 28.236], [3.842, 0.007, 24.382], [3.845, 1.361, 26.3], [5.758, 2.719, 26.303], [5.757, 4.066, 24.378], [3.861, 0.032, 28.233], [3.848, 1.357, 30.179], [5.762, 2.724, 30.176], [5.757, 4.069, 28.236], [3.841, 5.424, 24.379], [3.847, 6.788, 26.3], [5.761, 8.156, 26.303], [5.759, 9.528, 24.402], [3.86, 5.449, 28.236], [3.825, 6.769, 30.179], [5.736, 8.178, 30.175], [5.759, 9.531, 28.212]]}, "superlattice_after_relaxing": {"cell_A": [[7.682, 0.0, 0.0], [0.0, 10.864, 0.0], [0.0, 0.0, 31.138]], "symbols": ["Si", "Si", "Si", "Si", "Ge", "Si", "Si", "Si", "Si", "Si", "Si", "Ge", "Ge", "Si", "Ge", "Ge", "Si", "Si", "Si", "Si", "Ge", "Ge", "Ge", "Si", "Si", "Si", "Ge", "Ge", "Ge", "Ge", "Si", "Si", "Si", "Si", "Si", "Si", "Ge", "Si", "Si", "Si", "Si", "Si", "Si", "Ge", "Ge", "Si", "Ge", "Ge", "Si", "Si", "Si", "Si", "Ge", "Ge", "Ge", "Si", "Si", "Si", "Ge", "Ge", "Ge", "Ge", "Si", "Si", "Si", "Si", "Si", "Si", "Si", "Si", "Si", "Ge", "Si", "Si", "Si", "Si", "Si", "Ge", "Si", "Ge", "Si", "Si", "Si", "Si", "Si", "Si", "Si", "Si", "Si", "Si", "Si", "Si", "Si", "Si", "Ge", "Si", "Si", "Si", "Si", "Si", "Si", "Si", "Si", "Ge", "Si", "Si", "Si", "Si", "Si", "Ge", "Si", "Ge", "Si", "Si", "Si", "Si", "Si", "Si", "Si", "Si", "Si", "Si", "Si", "Si", "Si", "Si", "Ge", "Si"], "positions_A": [[0.008, 0.055, 0.978], [7.68, 1.383, 2.908], [1.919, 2.721, 2.952], [1.925, 4.051, 1.006], [7.66, 0.036, 4.888], [0.025, 1.363, 6.881], [1.896, 2.746, 6.872], [1.909, 4.023, 4.906], [7.686, 5.394, 1.005], [0.023, 6.758, 2.908], [1.918, 8.108, 2.901], [1.926, 9.516, 0.977], [0.003, 5.434, 4.894], [7.653, 6.76, 6.886], [1.896, 8.132, 6.87], [1.912, 9.462, 4.851], [3.834, 0.069, 0.983], [3.844, 1.387, 2.915], [5.763, 2.726, 2.913], [5.756, 4.071, 0.983], [3.866, 0.002, 4.863], [3.814, 1.36, 6.878], [5.787, 2.753, 6.865], [5.771, 4.04, 4.855], [3.835, 5.42, 0.971], [3.818, 6.76, 2.897], [5.764, 8.125, 2.959], [5.756, 9.561, 1.001], [3.836, 5.398, 4.858], [3.873, 6.756, 6.878], [5.787, 8.153, 6.857], [5.773, 9.471, 4.924], [0.004, 0.056, 8.825], [7.676, 1.385, 10.75], [1.916, 2.721, 10.763], [1.913, 4.07, 8.821], [7.662, 0.037, 12.726], [0.024, 1.348, 14.726], [1.896, 2.736, 14.698], [1.911, 4.012, 12.73], [7.681, 5.431, 8.825], [0.022, 6.759, 10.753], [1.916, 8.102, 10.765], [1.915, 9.522, 8.857], [0.005, 5.427, 12.732], [7.654, 6.769, 14.718], [1.895, 8.149, 14.739], [1.914, 9.464, 12.706], [3.84, 0.031, 8.845], [3.849, 1.387, 10.75], [5.767, 2.729, 10.76], [5.768, 4.089, 8.848], [3.865, 0.009, 12.703], [3.816, 1.345, 14.73], [5.788, 2.741, 14.709], [5.77, 4.036, 12.705], [3.841, 5.405, 8.842], [3.819, 6.759, 10.753], [5.766, 8.124, 10.797], [5.77, 9.527, 8.808], [3.835, 5.398, 12.713], [3.873, 6.766, 14.726], [5.788, 8.168, 14.704], [5.772, 9.478, 12.76], [-0.002, 0.006, 16.658], [7.675, 1.364, 18.577], [1.92, 2.696, 18.529], [1.911, 4.081, 16.63], [7.663, 0.031, 20.511], [7.674, 1.36, 22.453], [1.92, 2.702, 22.464], [1.925, 4.058, 20.491], [7.675, 5.443, 16.654], [7.675, 6.795, 18.575], [1.919, 8.13, 18.574], [1.913, 9.517, 16.688], [7.661, 5.425, 20.479], [0.018, 6.767, 22.446], [1.944, 8.152, 22.471], [1.926, 9.515, 20.517], [3.846, -0.028, 16.678], [3.848, 1.363, 18.569], [5.762, 2.722, 18.584], [5.77, 4.088, 16.68], [3.86, 0.043, 20.508], [3.849, 1.362, 22.456], [5.762, 2.728, 22.454], [5.755, 4.07, 20.515], [3.846, 5.411, 16.686], [3.847, 6.794, 18.586], [5.763, 8.159, 18.566], [5.772, 9.501, 16.637], [3.86, 5.451, 20.515], [3.823, 6.77, 22.455], [5.735, 8.181, 22.437], [5.757, 9.539, 20.473], [-0.0, 0.005, 24.38], [7.678, 1.362, 26.304], [1.923, 2.695, 26.288], [1.923, 4.063, 24.384], [7.662, 0.031, 28.242], [7.675, 1.375, 30.177], [1.92, 2.711, 30.206], [1.923, 4.068, 28.236], [7.68, 5.407, 24.404], [7.675, 6.794, 26.301], [1.921, 8.135, 26.281], [1.924, 9.511, 24.38], [7.66, 5.433, 28.211], [0.018, 6.76, 30.185], [1.945, 8.137, 30.174], [1.924, 9.512, 28.232], [3.841, 0.01, 24.384], [3.844, 1.362, 26.304], [5.758, 2.72, 26.308], [5.757, 4.07, 24.385], [3.861, 0.036, 28.238], [3.847, 1.377, 30.174], [5.761, 2.74, 30.18], [5.757, 4.074, 28.236], [3.841, 5.427, 24.384], [3.847, 6.795, 26.301], [5.76, 8.163, 26.297], [5.759, 9.532, 24.395], [3.861, 5.452, 28.231], [3.823, 6.761, 30.176], [5.734, 8.166, 30.159], [5.758, 9.534, 28.207]]}, "run_times": ["r²SCAN+rVV10 relaxation of a strained layer in VASP, 2 runs (32 atoms): 736 to 958 s each on 16 vCPUs (AMD EPYC, Intel Xeon).", "r²SCAN and HSE06 levels of a strained layer in VASP, 2 runs (32 atoms): 685 to 990 s each on 16 vCPUs (AMD EPYC).", "r²SCAN levels of a strained layer, without and with spin–orbit coupling, in VASP, 2 runs (32 atoms): 274 to 470 s each on 16 vCPUs (Intel Xeon).", "r²SCAN relaxation of the superlattice in VASP (128 atoms): 1,212 s on 60 vCPUs (AMD EPYC)."]}